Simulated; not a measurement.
{"formula": "CuCr2PuO8", "space_group": "Cmmm", "property": "orbital make-up of the electronic states", "method": {"name": "r²SCAN+U (U = 1 eV on Cr and 1 eV on Pu), with Löwdin's projections of the states", "program": "dft", "known_error": "We haven't tested it with a U on an f shell, and without a U another choice of orbitals often changes a share by 10 to 60% of itself, and typically moves a centre by 0.1 eV, or by 0.3 for an early metal's d and 0.7 for a metal's p."}, "notes": ["The DFT code projects the states on free atoms' orbitals, made orthogonal by Löwdin's method, and our own script averages over energy, so counts and shares are approximate.", "A shell's centre is the mean energy of the middle 80% of its filled states, over all its element's atoms, and its marks are the means around their 10% and 90% points. Its count includes its share of the bonds, so a formally empty shell has one too.", "What a shell has below the lowest energy that is counted, as in the 2s bands of N, O and F, is left out, so its count can be short.", "Energies are from the Fermi level, and states are counted down to −12 eV. A shell may have gaps between its marks, so its centre is a mean and needn't be a level. Weight in a distant band can pull a mark far out, and the centre too.", "The U lowers the filled states of the shell that it acts on and raises the empty ones, so these figures depend on its size.", "In reality the 5f states of Pu are much changed by spin–orbit coupling and by correlation, which are left out, so their figures are only a rough guide.", "Densities of states are of both spins, and are converged to about 5%, except beside narrow peaks and in dips. Those at the Fermi level are averaged over about 0.1 eV, so beside a steep edge they take in its tail.", "The rest of the states lies in shells that aren't named, such as most elements' outer s, or in no orbital, as between the atoms. Most metals' empty p shells aren't projected on, so their neighbours' counts and shares take in part of that weight.", "The d shell of Pu is wide enough to take in part of the neighbours' states, so its weight in the filled states and at the Fermi level can be too high.", "The remaining notes are on the crystal's structure and ground state.", "r²SCAN binds monovalent Cu in oxides too weakly against divalent Cu and the metal, by about 0.1 eV for each Cu atom in our test against measurement. So it makes Cu₂O unstable against CuO and Cu, though the real one is stable.", "r²SCAN+U can choose the wrong magnetic order, or give one to a crystal that really has none."], "caution": "The crystal's structure or ground state is in some doubt; see the notes after the results.", "structure": {"cell": {"a": 6.543, "b": 6.673, "c": 5.978}, "sites": [["Cu", "2a", 0, 0, 0], ["Cr", "4l", 0, 0.5, 0.238], ["Pu", "2d", 0, 0, 0.5], ["O", "4i", 0, 0.3176, 0], ["O", "4j", 0, 0.3173, 0.5], ["O", "8o", 0.2055, 0, 0.242]], "relaxed_in": "r²SCAN+U (U = 1 eV on Cr and 1 eV on Pu)", "starting_structure": "a calculated one from the Alexandria database"}, "values": {"filled_shells": {"Cu 3d": {"electrons_per_atom": 9.1, "centre_eV": -3.42, "lower_mark_eV": -5.7, "upper_mark_eV": -1.5}, "Cr 3d": {"electrons_per_atom": 4.0, "centre_eV": -3.22, "lower_mark_eV": -5.8, "upper_mark_eV": -0.7}, "Pu 6d": {"electrons_per_atom": 1.5, "centre_eV": -4.78, "lower_mark_eV": -6.5, "upper_mark_eV": -2.2}, "Pu 5f": {"electrons_per_atom": 4.7, "centre_eV": -2.38, "lower_mark_eV": -4.7, "upper_mark_eV": -1.0}, "O 2p": {"electrons_per_atom": 4.7, "centre_eV": -3.71, "lower_mark_eV": -5.9, "upper_mark_eV": -1.5}}, "states_at_the_fermi_level_per_eV_per_atom": 0.36, "mean_states_per_eV_per_atom_in_ranges_from_the_fermi_level": {"−1.5 to 0 eV": 0.47, "−0.3 to 0 eV": 0.3, "0 to 0.3 eV": 0.36, "0 to 1.5 eV": 0.34}, "shares_at_the_fermi_level_percent": {"O 2p": 40, "Cr 3d": 26, "Cu 3d": 18, "Pu 5f": 9, "Pu 6d": 1, "the rest": 5}, "states_at_the_fermi_level_per_eV_per_atom_of_its_element": {"Cu 3d": 0.8, "Cr 3d": 0.57, "Pu 6d": 0.034, "Pu 5f": 0.41, "O 2p": 0.22}}, "ground_state": {"method": "r²SCAN+U", "program": "dft", "energy_above_hull_meV_per_atom": 147, "magnetic_order": "ferrimagnetic"}, "notes_on_the_results": {"notes": ["Within 1.5 eV of the Fermi level the density of states, per eV and atom and averaged over about 0.1 eV, is highest (0.90) at −1.15 eV. Within 1.5 eV of the Fermi level it is lowest (0.15) at −0.45 eV.", "The remaining notes are on the crystal's structure and ground state.", "The ground state's moments on plutonium are the spins alone, without the orbital moments that spin–orbit coupling brings. The real moments on plutonium, and their order, may be quite different, or they may vanish.", "The electrons with a U may settle in several states, and this is the lowest that a search found in this cell.", "The crystal comes out as a metal with its U, which suits insulators: a U favours moments, and an order of charges or orbitals that would open a gap can be missed."]}, "run_times": {"this_property": ["r²SCAN+U single point with density of states (12 atoms, 384 k-points, 2,156-point k-mesh for the density of states, spin-polarised): 95 s on 16 vCPUs (Intel Xeon)."]}}